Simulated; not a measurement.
{"formula": "Ca6MgAl2", "space_group": "Immm", "property": "plasma frequency and Fermi velocity", "method": {"name": "r²SCAN", "program": "The DFT code and BoltzTraP2 26.3.1", "known_error": "In our tests on 28 metals, its plasma frequencies missed the measured ones by 13% in the median and were mostly too high, most of all in the magnets Fe and FeSn, at 1.7 and 2.6 times the measured."}, "notes": ["BoltzTraP2 interpolated the bands from 1166 irreducible k-points. The sums over the Fermi surface are at 300 K, without spin–orbit coupling. The plasma frequency is Drude's, unscreened. All electrons are taken to have one mean free path λ, which isn't calculated. Correlations that make electrons heavier are left out.", "These are the figures of the magnetic order that is given, and can change much with that order."], "caution": "The crystal's structure or ground state is in some doubt; see the notes after the results.", "structure": {"cell": {"a": 10.064, "b": 10.423, "c": 11.627}, "sites": [["Ca", "8l", 0, 0.3053, 0.3247], ["Ca", "8m", 0.2019, 0, 0.2439], ["Ca", "8n", 0.1878, 0.2811, 0], ["Mg", "2a", 0, 0, 0], ["Mg", "2c", 0.5, 0.5, 0], ["Al", "4e", 0.3557, 0, 0], ["Al", "4j", 0.5, 0, 0.3872]], "relaxed_in": "r²SCAN", "starting_structure": "a calculated one from the Alexandria database"}, "values": {"plasma_frequency_eV": 2.04, "rms_fermi_velocity_1e5_m_per_s": 2.56, "resistivity_times_mean_free_path_1e-16_ohm_m2": 33.1, "lowest_plasma_frequency_eV": 1.98, "highest_plasma_frequency_eV": 2.13, "resistivity_times_mean_free_path_along_best_axis_1e-16_ohm_m2": 31.2, "resistivity_times_mean_free_path_along_worst_axis_1e-16_ohm_m2": 34.3, "spin_polarisation_of_current_percent": 29}, "ground_state": {"method": "r²SCAN", "program": "dft", "energy_above_hull_meV_per_atom": 44, "magnetic_order": "ferrimagnetic", "kind_of_order_is_decided_in_this_method": false}, "notes_on_the_results": {"notes": ["The plasma frequency is 2.13 eV along c, 2.01 along b and 1.98 along a, with a root mean square of 2.04.", "The resistivity times λ is 31.2 × 10⁻¹⁶ Ω m² along c, 34.0 along a and 34.3 along b, with a harmonic mean of 33.1.", "The mean plasma frequency is 1.22 eV for the spin of the positive moments and 1.64 eV for the spin of the negative moments, which add in squares. In these sums the two spins have 0.34 and 0.48 states per eV and atom, with root-mean-square velocities of 2.37 and 2.68 × 10⁵ m/s. With one relaxation time, the current's spin polarisation is 29%, in favour of the spin of the negative moments.", "The remaining notes are on the crystal's structure and ground state.", "DFT often gives a metal weak moments that the real one lacks, so this one's may not be real."]}, "run_times": {"this_property": ["r²SCAN single point with band energies, 10 runs (18 atoms, 192 k-points, spin-polarised): from 56 s (bands at 27 k-points) to 3.5 min (bands at 320 k-points) on 16 vCPUs (AMD EPYC), summing to 23 min.", "BoltzTraP2, band interpolation and Boltzmann transport, 5 runs (18 atoms): from 3 s (22 bands, 64 irreducible k-points) to 14 s (22 bands, 1,166 irreducible k-points) on 4 vCPUs (AMD EPYC), summing to 30 s.", "Together these used 6.1 vCPU-hours."]}}